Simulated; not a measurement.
{"formula": "Ni3Al", "space_group": "Pm-3m", "property": "Raman spectrum", "method": {"name": "harmonic modes at Γ, from force constants by displacements in r²SCAN", "program": "The DFT code, with our own scripts for the modes and their symmetries", "known_error": "In our tests on 8 metals, half of 23 measured Raman lines were met within 2.1%, but three were 13 to 15% off."}, "notes": ["Scattering by magnons is left out.", "The k-points can move a metal's low modes far: in our tests a denser mesh raised one by half in one metal, and made a large imaginary one real in another.", "The remaining notes are on the crystal's structure and ground state.", "r²SCAN can give a metal moments that are too large, or that the real one lacks, and can choose the wrong order."], "values": {"lines_allowed_by_symmetry": 0, "strongest_line_cm-1": null, "strongest_line_percent_of_area": null, "strongest_line_efficiency_1e-9_per_cm_per_sr": 0, "total_efficiency_1e-9_per_cm_per_sr": 0, "lines": [], "optical_modes_by_where_symmetry_allows_them": {"infrared": "2T1u", "neither Raman nor infrared": "T2u"}}, "structure": {"cell": {"a": 3.526}, "sites": [["Ni", "3c", 0, 0.5, 0.5], ["Al", "1a", 0, 0, 0]], "relaxed_in": "r²SCAN", "starting_structure": "a calculated one from the Materials Project"}, "ground_state": {"method": "r²SCAN", "program": "dft", "energy_above_hull_meV_per_atom": 0, "magnetic_order": "ferromagnetic"}, "notes_on_the_results": {"notes": ["There is no first-order Raman line. Weaker scattering by pairs of phonons isn't calculated.", "A separate calculation of its harmonic spectrum, by frozen waves, found no imaginary mode at its own wavevectors."]}, "run_times": {"this_property": ["r²SCAN finite-difference Γ-point phonons with their ground state (4 atoms, 4,394 k-points, spin-polarised): 88 s on 16 vCPUs (AMD EPYC)."]}}